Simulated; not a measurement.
{"formula": "Ti5NbMn4", "space_group": "P4/mmm", "property": "orbital make-up of the electronic states", "method": {"name": "r²SCAN, with Löwdin's projections of the states", "program": "our DFT code", "known_error": "In our tests on 61 crystals, our DFT code and VASP agreed within 0.05 eV on a centre and 1 point on a share nine times in ten, but another choice of orbitals often changes a share by 10 to 60% of itself, and typically moves a centre by 0.1 eV, or by 0.3 for an early metal's d and 0.7 for a metal's p."}, "notes": ["Our DFT code projects the states on free atoms' orbitals, made orthogonal by Löwdin's method, and our own script averages over energy, so counts and shares are approximate.", "A shell's centre is the mean energy of the middle 80% of its filled states, over all its element's atoms, and its marks are the means around their 10% and 90% points. Its count includes its share of the bonds, so a formally empty shell has one too.", "Energies are from the Fermi level, and states are counted down to −12 eV, or −17 for Ti 3d and Nb 4d. A shell may have gaps between its marks, so its centre is a mean and needn't be a level. Weight in a distant band can pull a mark far out, and the centre too.", "Densities of states are of both spins, and are converged to about 5%, except beside narrow peaks and in dips. Those at the Fermi level are averaged over about 0.1 eV, so beside a steep edge they take in its tail.", "The rest of the states lies in shells that aren't named, such as most elements' outer s, or in no orbital, as between the atoms. Most metals' empty p shells aren't projected on, so their neighbours' counts and shares take in part of that weight.", "The remaining notes are on the crystal's structure and ground state.", "r²SCAN can give a metal moments that are too large, or that the real one lacks, and can choose the wrong order."], "caution": "The crystal's structure or ground state is in some doubt; see the notes after the results.", "values": {"filled_shells": {"Ti 3d": {"electrons_per_atom": 2.9, "centre_eV": -1.68, "lower_mark_eV": -3.2, "upper_mark_eV": -0.4}, "Nb 4d": {"electrons_per_atom": 4.5, "centre_eV": -1.62, "lower_mark_eV": -3.1, "upper_mark_eV": -0.3}, "Mn 3d": {"electrons_per_atom": 5.9, "centre_eV": -1.76, "lower_mark_eV": -3.0, "upper_mark_eV": -0.5}}, "states_at_the_fermi_level_per_eV_per_atom": 0.86, "mean_states_per_eV_per_atom_in_ranges_from_the_fermi_level": {"−1.5 to 0 eV": 1.38, "−0.3 to 0 eV": 1.11, "0 to 0.3 eV": 0.76, "0 to 1.5 eV": 0.79}, "shares_at_the_fermi_level_percent": {"Mn 3d": 40, "Ti 3d": 34, "Nb 4d": 11, "the rest": 15}, "states_at_the_fermi_level_per_eV_per_atom_of_its_element": {"Ti 3d": 0.59, "Nb 4d": 0.97, "Mn 3d": 0.86}}, "structure": {"cell": {"a": 3.005, "c": 15.97}, "sites": [["Ti", "1a", 0, 0, 0], ["Ti", "2g", 0, 0, 0.1932], ["Ti", "2g", 0, 0, 0.3748], ["Nb", "1d", 0.5, 0.5, 0.5], ["Mn", "2h", 0.5, 0.5, 0.0949], ["Mn", "2h", 0.5, 0.5, 0.2857]], "relaxed_in": "r²SCAN", "starting_structure": "a calculated one from the Alexandria database"}, "ground_state": {"method": "r²SCAN", "program": "our DFT code", "energy_above_hull_meV_per_atom": 19, "magnetic_order": "antiferromagnetic", "kind_of_order_is_decided_in_this_method": false}, "notes_on_the_results": {"notes": ["Within 1.5 eV of the Fermi level the density of states, per eV and atom and averaged over about 0.1 eV, is highest (1.72) at −1.10 eV. Within 1.5 eV of the Fermi level it is lowest (0.67) at +0.35 eV.", "The remaining notes are on the crystal's structure and ground state.", "The magnetic order is undecided, since the lowest states are too close to rank with confidence."]}, "run_times": {"this_property": ["Our DFT code, r²SCAN single point with density of states (20 atoms, 432 k-points, 1,452-point k-mesh for the density of states, spin-polarised): 96 s on 16 vCPUs (AMD EPYC)."]}}